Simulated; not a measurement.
{"formula": "LaSbS2Br2", "space_group": "P2_1/c", "property": "relaxed structure and ground state", "method": {"name": "r²SCAN+rVV10", "program": "dft", "spin_orbit_shift_from": {"band gap": "r²SCAN+rVV10+SOC", "formation energy": "r²SCAN+rVV10+SOC"}, "in_general": "The crystal is relaxed with density functional theory in a plane-wave PAW code, using r²SCAN+rVV10, with spin. That is r²SCAN, a meta-GGA functional, with the nonlocal rVV10 term for dispersion forces. DFT starts from a learned potential's guess (PET-MAD or PET-OMat) where that lies near the starting structure, and from the starting structure too where the guess goes far. A few collinear magnetic orders are tried wherever a moment survives, and the relaxation keeps the starting symmetry unless such an order lowers it. All this is at 0 K, for perfectly ordered crystals, without zero-point energy, spin–orbit coupling or a Hubbard U."}, "structure": {"cell": {"a": 8.796, "b": 9.226, "c": 17.235, "beta": 104.43}, "sites": [["La", "4e", 0.1125, 0.1307, 0.2354], ["La", "4e", 0.3775, 0.6239, 0.256], ["Sb", "4e", 0.2277, 0.6584, 0.9462], ["Sb", "4e", 0.2328, 0.0464, 0.9569], ["S", "4e", 0.0287, 0.6498, 0.4492], ["S", "4e", 0.1613, 0.6699, 0.8017], ["S", "4e", 0.1644, 0.0703, 0.8121], ["S", "4e", 0.4262, 0.6481, 0.4483], ["Br", "4e", 0.0532, 0.617, 0.1261], ["Br", "4e", 0.3375, 0.5668, 0.6573], ["Br", "4e", 0.3419, 0.1801, 0.6647], ["Br", "4e", 0.4223, 0.1208, 0.3685]], "relaxed_in": "r²SCAN+rVV10", "starting_structure": "a measured one from the Crystallography Open Database", "before_relaxation": {"space_group": "P2_1/c", "cell": {"a": 8.785, "b": 9.236, "c": 17.372, "beta": 104.09}, "sites": [["La", "4e", 0.1139, 0.1351, 0.2366], ["La", "4e", 0.3776, 0.6301, 0.2555], ["Sb", "4e", 0.2269, 0.6602, 0.946], ["Sb", "4e", 0.2304, 0.0446, 0.9536], ["S", "4e", 0.027, 0.6493, 0.4481], ["S", "4e", 0.1606, 0.666, 0.804], ["S", "4e", 0.1632, 0.0655, 0.8117], ["S", "4e", 0.4266, 0.6484, 0.448], ["Br", "4e", 0.0549, 0.6247, 0.1274], ["Br", "4e", 0.3385, 0.5607, 0.6593], ["Br", "4e", 0.3421, 0.1756, 0.6652], ["Br", "4e", 0.4224, 0.1276, 0.3679]]}}, "values": {"volume_Å3_per_atom": 28.22, "density_g_per_cm3": 4.75, "formation_energy_eV_per_atom": -1.527, "cohesive_energy_eV_per_atom": 4.22, "band_gap_eV": 2.45, "least_direct_gap_eV": 2.49, "formation_energy_with_spin_orbit_eV_per_atom": -1.522, "band_gap_with_spin_orbit_eV": 2.38, "magnetic_order": "none"}, "measured": ["Measured at an unlisted temperature: a = 8.785 Å, b = 9.236 Å, c = 17.372 Å and β = 104.09° (Gout et al., Journal of Solid State Chemistry 158, 218, 2001; COD 1526152). The relaxed volume is 0.9% smaller. In the measured cell, the relaxed fractional coordinates put every atom within 0.08 Å of its measured place."], "notes_on_the_results": {"notes": ["Relaxed LaSbS₂Br₂: space group P2_1/c, 48 atoms in the primitive cell, 28.22 Å³ per atom, 4.75 g/cm³", "Neighbours: La1 has 5 S at 2.97 to 3.12 Å and 4 Br (2 at 3.09, 1 at 3.14 and 1 at 3.22 Å). La2 has 3 S (2 at 2.93 and 1 at 3.24 Å) and 6 Br at 3.09 to 3.30 Å [LaS₃Br₆ tricapped trigonal prism]. Sb1 has 3 S (1 at 2.41, 1 at 2.49 and 1 at 2.50 Å) [SbS₃ trigonal pyramid]. Sb2 has 5 S (3 at 2.43 to 2.53 and 2 at 3.18 to 3.27 Å) [SbS₃ trigonal pyramid]. S1 has 3 Sb (1 at 2.50, 1 at 2.53 and 1 at 3.27 Å, the nearest two 91° apart) and 1 La at 3.12 Å. S2 and S3 have 1 Sb at 2.41 to 2.43 Å and 3 La at 2.93 to 3.04 Å. S4 has 3 Sb (1 at 2.49, 1 at 2.50 and 1 at 3.18 Å, the nearest two 92° apart) and 1 La at 3.24 Å. Br1 and Br4 have 2 La at 3.09 to 3.16 Å (88 to 92° apart). Br2 has 3 La (1 at 3.12, 1 at 3.22 and 1 at 3.30 Å). Br3 has 3 La (1 at 3.09, 1 at 3.14 and 1 at 3.19 Å). The shortest Sb–Br distance is 3.50 Å and Sb–Sb 3.58 Å.", "The strongest bonds, judged by their lengths, form layers, and the shortest contact between those is Sb–S at 3.18 Å.", "Formation energy: −1.527 eV per atom, from double hcp La (space group P6_3/mmc), rhombohedral Sb (space group R-3m), orthorhombic S₈ (space group Fddd) and solid Br₂ (space group Cmce).", "Magnetism: no moments survive from a start with parallel spins.", "Band gap (r²SCAN+rVV10): 2.45 eV, indirect, from a point near k = (0.47, 0.21, 0.14) to a point near k = (0.27, 0, −0.56). At their nearest, the two edges' k-points lie 0.22 Å⁻¹ apart. The least direct gap is 2.49 eV, at a point near k = (0.39, 0, −0.61). Here k is in the reciprocal axes of the conventional cell.", "Band gap in r²SCAN+rVV10, with spin–orbit coupling: 2.38 eV, against 2.45 eV without it. With it the least direct gap is 2.43 eV.", "In r²SCAN+rVV10 the coupling raises the formation energy by 0.005 eV per atom, to −1.522."]}, "run_times": {"this_calculation": ["The learned potential PET-MAD, first guess at the structure, which DFT may not use (48 atoms): 16 s on 4 vCPUs (AMD EPYC).", "r²SCAN+rVV10 single point, 2 runs (48 atoms): 11 s (9 k-points) and 24 s (12 k-points, spin-polarised) on 16 vCPUs (AMD EPYC).", "r²SCAN+rVV10 relaxation, 2 runs (48 atoms): 55 s (12 k-points, 8 steps) and 79 s (36 k-points, 2 steps) on 16 vCPUs (Intel Xeon).", "r²SCAN+rVV10 single point with band energies, 2 runs (48 atoms, 12 k-points): 41 s (bands at 38 k-points) and 68 s (bands at 37 k-points) on 16 vCPUs.", "r²SCAN+rVV10+SOC single point with band energies (48 atoms, 9 k-points, bands at 14 k-points): 2.8 min on 16 vCPUs (Intel Xeon).", "Together these used 2.0 vCPU-hours."]}}